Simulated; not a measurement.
{"formula": "Mn4SbSe8", "space_group": "R-3m", "property": "Mössbauer parameters", "of": {"nucleus": "121Sb"}, "method": {"name": "r²SCAN", "program": "dft", "known_error": "In our tests its isomer shifts missed 16 measured ones by 0.5 mm/s on average, and its quadrupole couplings missed 83 measured ones of various elements, three of them Sb's, by 10% in the median."}, "notes": ["The parameters are for atoms at rest. Velocities are for the γ ray of 37.13 keV. The coupling is eQVzz, for the ground level's tabulated quadrupole moment Q of −543 mb (Stone, IAEA, INDC(NDS)-0833, 2021).", "The hyperfine field rests on the calculated magnetic order, leaves out its orbital and dipolar parts, and isn't given as a value. At Sb in Pd₂MnSb it was 15% too large (Phys. Rev. C 13, OSTI 7362589).", "The isomer shift is against InSb, from the density at the nucleus by a straight line that is fitted to the measured shifts of 16 sites. In our tests that line put InSb itself at +0.47 mm/s, and not at zero. How well it ranks similar crystals hasn't been tested.", "Spin–orbit coupling is left out, which can move the gradients at and beside Sb. In our tests it moved some heavy elements' by next to nothing, and Bi's in Bi₂Se₃ by over half.", "The gradients are those of the magnetic state, whose order, uneven filling of the orbitals or slight distortion can give a site a gradient or an asymmetry that the structure's symmetry forbids.", "The remaining notes are on the crystal's structure and ground state.", "Without a U, r²SCAN can turn an insulating sulfide or selenide with moments into a metal, as r²SCAN did GaV₄S₈ in our tests, though most such metals had no gap in HSE06 either.", "r²SCAN can give a metal moments that are too large, or that the real one lacks, and can choose the wrong order."], "caution": "The crystal's structure or ground state is in some doubt; see the notes after the results.", "values": {"sites": {"Sb": {"isomer_shift_mm_per_s": -6.55, "quadrupole_coupling_mm_per_s": 0.35, "Vzz_1e21_V_per_m2": -0.81, "asymmetry": 0, "Vzz_axis": "along c", "contact_hyperfine_field_T": null}}}, "structure": {"cell": {"a": 7.396, "c": 19.645}, "sites": [["Mn", "3a", 0, 0, 0], ["Mn", "9e", 0.5, 0, 0], ["Sb", "3b", 0, 0, 0.5], ["Se", "6c", 0, 0, 0.2642], ["Se", "18h", 0.1662, 0.8338, 0.5931]], "relaxed_in": "r²SCAN", "starting_structure": "a calculated one from the Alexandria database"}, "ground_state": {"method": "r²SCAN", "program": "dft", "energy_above_hull_meV_per_atom": 52, "magnetic_order": "ferromagnetic"}, "notes_on_the_results": {"notes": ["At Sb the calculation gives a contact hyperfine field of −93.7 T, counted as positive along the crystal's net spin moment.", "By Löwdin's projections, Sb's valence shell holds 1.87 s and 2.39 p electrons, of which the p orbital along the axis of Vzz holds 0.80 electrons, and the two across it 0.79 each on average. These counts move charge from anions to cations, so they compare only between sites with like neighbours, and to about 0.03 electron. In our tests an imbalance of under 0.2 electron followed the gradient poorly. In a few test crystals an s electron was worth about −19 mm/s of shift, and a p electron +1.", "The remaining notes are on the crystal's structure and ground state.", "The Mn ions lie on a symmetry axis and, by a rough count from the net moment, may have their d level partly filled, and no run started from a Jahn–Teller distortion that alternates from ion to ion. So r²SCAN could have missed a gap that needs such a distortion, or an order of the orbitals or charges."]}, "run_times": {"this_property": ["r²SCAN single point with electric field gradients, 2 runs (13 atoms, spin-polarised): 54 s (7×7×7 k-mesh) and 2.1 min (9×9×9 k-mesh) on 16 vCPUs (Intel Xeon).", "r²SCAN single point (13 atoms, 400 k-points, spin-polarised): 57 s on 16 vCPUs (Intel Xeon).", "Together these used 63 vCPU-minutes."]}}